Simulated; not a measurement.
{"formula": "HgS", "space_group": "P4_2/mnm", "property": "relaxed structure and formation energy", "method": {"name": "r²SCAN+rVV10", "program": "our DFT code"}, "notes": ["A learned potential took the relaxation's first steps, and DFT finished it. No distortion of lower symmetry was looked for, except any that an order of spins or orbitals brings, so the crystal may be unstable against one.", "The values with spin–orbit coupling rest on a further run, with no atom moved. All the others leave it out. In our tests on six compounds, our DFT code and VASP differed by 0.01 eV per atom on average in the coupling's effect on the formation energy.", "The hull is built from a list of measured and predicted phases of these elements, in the same method. Most of those were relaxed by a learned potential and then loosely by DFT, which in a few left the potential's cell as it was."], "caution": "Some of these results are doubtful; see the notes after them.", "structure": {"cell": {"a": 7.131, "c": 4.223}, "sites": [["Hg", "4f", 0.1873, 0.1873, 0], ["S", "4g", 0.1803, 0.8197, 0]], "relaxed_in": "r²SCAN+rVV10", "before_relaxation": {"source": "a calculated one from the Alexandria database", "space_group": "P4_2/mnm", "cell": {"a": 7.314, "c": 4.236}, "sites": [["Hg", "4f", 0.1857, 0.1857, 0], ["S", "4g", 0.1774, 0.8226, 0]]}}, "values": {"formation_energy_eV_per_atom": -0.159, "energy_above_hull_meV_per_atom": 83, "cohesive_energy_eV_per_atom": 2.07, "band_gap_eV": 0.0, "states_at_fermi_level_per_eV_per_atom": 0.002, "unenhanced_sommerfeld_coefficient_mJ_per_K2_per_mol_of_atoms": 0.005, "density_g_per_cm3": 7.2, "volume_Å3_per_atom": 26.84, "magnetic_order": "none", "formation_energy_with_spin_orbit_eV_per_atom": -0.17, "band_gap_with_spin_orbit_eV": 0.0, "states_at_fermi_level_with_spin_orbit_per_eV_per_atom": 0.002, "dimensions_of_bonding": 3, "is_polar": false, "nearest_neighbours_Å": {"Hg–S": 2.5}, "neighbours": {"Hg": "4 S (2 at 2.50 and 2 at 2.62 Å) [HgS₄ tetrahedron, angles 88 to 115°]", "S": "4 Hg (2 at 2.50 and 2 at 2.62 Å)"}, "shortest_distances_of_other_pairs_Å": {"Hg–Hg": 3.78}, "lowest_mixture_of_other_formulas": [{"formula": "Hg3S2", "space_group": "Fdd2", "share_of_atoms": 0.833, "formation_energy_eV_per_atom": -0.1, "structure_is_from": "Alexandria"}, {"formula": "S", "share_of_atoms": 0.167}], "energy_above_that_mixture_meV_per_atom": -76}, "measured": ["Measured on HgS (P3121): band gap 2.1 eV (red form).", "Measured on HgS (hexagonal, P3121): band gap 2.0 eV (300 K).", "Measured on HgS (phase not stated): cohesive energy 2.064 eV per atom (298 K).", "Measured on HgS (phase not stated): cohesive energy 391 kJ/mol (heats of formation).", "Measured on HgS (phase not stated): cohesive energy 398.3 kJ/mol (enthalpy of atomisation at 298.15 K).", "Measured on HgS (phase not stated): density 7.73 g/cm³.", "Measured on HgS (cinnabar, P3121): density 8.18 g/cm³ (typical value for natural mineral).", "Measured on HgS (red, P3121): density 8.09 g/cm³ (298 K).", "Measured on HgS (P3121): formation enthalpy -58.2 kJ/mol (298 K, red form).", "Measured on HgS (phase not stated): formation enthalpy -13.9 kcal/mol (298 K).", "Measured on HgS (F-43m): volume 25.05 Å³/atom (diffraction)."], "notes_on_the_results": {"notes": ["The states at the Fermi level are averaged over about 0.1 eV. The mesh of k-points doesn't resolve so few, so they and the Sommerfeld coefficient are only rough.", "Through its 4 S, Hg shares an edge with 1 Hg, and corners with 10 Hg (Hg–S–Hg 112 to 115°).", "The formation energy is relative to solid Hg and orthorhombic S₈.", "The crystal lies 83 meV per atom above another structure of this formula, a measured one (COD 9012082) in space group P3_221. That structure has a formation energy of −0.242 eV per atom and 23.9 Å³ per atom, and is listed with 6 atoms in its primitive cell. On its own mesh of k-points, that structure's gap is 1.7 eV in r²SCAN+rVV10.", "No lower state came from starting with parallel spins.", "Any gap is under 0.05 eV, as the valence and conduction bands touch or nearly do. They are at most 0.01 eV apart.", "With spin–orbit coupling any gap is at most 0.03 eV.", "Its bands, in r²SCAN+rVV10, touch or overlap only slightly, and that functional can close a real gap."], "on_the_method": {"known_error": "On compounds with a large volume per atom in our tests, it missed measured formation enthalpies by 0.06 eV per atom and volumes by 1.7% on average. Its competing phases and elements may have used any of our builds. Put on one zero, their energies agreed within 0.13 meV per atom in nine of ten, but about one magnetic run in fifty ended in another state."}}, "run_times": {"relaxation_and_ground_state": ["The learned potential PET-MAD, first guess at the structure, which DFT may not use (8 atoms): 12 s on 4 vCPUs (AMD EPYC).", "Our DFT code, r²SCAN+rVV10 single point, 5 runs (8 atoms): from 5 s (160 k-points, light settings) to 10 s (160 k-points, spin-polarised, light settings) on 4 vCPUs (AMD EPYC), summing to 39 s.", "Our DFT code, r²SCAN+rVV10 relaxation (8 atoms, 80 k-points, 6 steps): 13 s on 4 vCPUs (AMD EPYC).", "Our DFT code, r²SCAN+rVV10 relaxation (8 atoms, 180 k-points, 2 steps): 6 s on 16 vCPUs (AMD EPYC).", "Our DFT code, r²SCAN+rVV10 single point with band energies, 2 runs (8 atoms, 192 k-points): 6 s (bands at 128 k-points) and 11 s (bands at 338 k-points) on 16 vCPUs (AMD EPYC).", "Our DFT code, r²SCAN+rVV10 single point with band energies, 2 runs (8 atoms, 192 k-points): 10 s (bands at 10 k-points) and 10 s (bands at 16 k-points) on 4 vCPUs (AMD EPYC).", "Our DFT code, r²SCAN+rVV10 single point with density of states (8 atoms, 108 k-points, 864-point k-mesh for the density of states): 8 s on 16 vCPUs (AMD EPYC).", "Our DFT code, r²SCAN+rVV10+SOC single point with density of states (8 atoms, 108 k-points, 864-point k-mesh for the density of states): 65 s on 16 vCPUs (AMD EPYC).", "Our DFT code, r²SCAN+rVV10+SOC single point with band energies (8 atoms, 108 k-points, bands at 11 k-points): 8 s on 16 vCPUs (AMD EPYC).", "Together these used 33 vCPU-minutes."]}}